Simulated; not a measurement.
{"formula": "CaMg4S5", "space_group": "C2/m", "property": "band gap under pressure", "method": {"name": "r²SCAN, from cells of slightly less and more volume with the shape and atoms relaxed, at 0 K", "program": "dft", "known_error": "In our tests of r²SCAN on nine mostly stiff crystals without moments, the gap's dE/d ln V was on average 1.0 eV from the measured one and its dE/dP 7 meV per GPa, though a soft crystal's error per GPa can be many times that."}, "notes": ["The remaining notes are on the crystal's structure and ground state.", "The gap in r²SCAN is typically 20 to 30% too narrow, by our tests."], "caution": "Some of these results are doubtful; see the notes after them.", "structure": {"cell": {"a": 12.441, "b": 3.749, "c": 9.207, "beta": 119.47}, "sites": [["Ca", "2a", 0, 0, 0], ["Mg", "4i", 0.1991, 0, 0.7941], ["Mg", "4i", 0.4014, 0, 0.5979], ["S", "2c", 0, 0, 0.5], ["S", "4i", 0.2058, 0, 0.3109], ["S", "4i", 0.3936, 0, 0.1095]], "relaxed_in": "r²SCAN", "starting_structure": "a calculated one from the Alexandria database"}, "values": {"gap_slope_with_pressure_meV_per_GPa": -28.2, "gap_slope_with_log_volume_eV": 2.1, "least_direct_gap_slope_with_log_volume_eV": null, "hydrostatic_bulk_modulus_GPa": 74.2}, "ground_state": {"method": "r²SCAN", "program": "dft", "energy_above_hull_meV_per_atom": 24, "band_gap_eV": 3.72, "magnetic_order": "none"}, "notes_on_the_results": {"notes": ["With 2% less and more volume (steps of 0.02 in ln V), and the shape and atoms relaxed, the pressure changes by +1.55 and −1.42 GPa, which is a bulk modulus of 74.2 GPa. Each 1% of volume changes a by 0.32%, b by 0.33% and c by 0.34%, and the angles too.", "The r²SCAN gap changes by −46 meV when squeezed and by +38 meV when stretched, so dE/d ln V is 2.10 eV and dE/dP is −28.2 meV per GPa.", "The least direct gap changes by −31 meV when squeezed and by +8 meV when stretched. Those make no single slope. The squeezed side alone gives a dE/d ln V of 1.55 eV and the stretched side 0.42, and neither counts as a result."]}, "run_times": {"this_property": ["r²SCAN relaxation in a fixed cell, 7 runs (10 atoms, 216 k-points): from 11 s (3 steps) to 16 s (1 step) on 16 vCPUs (AMD EPYC), summing to 95 s.", "r²SCAN single point with band energies, 3 runs (10 atoms, bands at 62 k-points): from 12 s (48 k-points) to 15 s (54 k-points) on 4 vCPUs (AMD EPYC), summing to 40 s.", "Together these used 28 vCPU-minutes."]}}